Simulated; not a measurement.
{"formula": "SrCa2ZnO4", "space_group": "Cmcm", "property": "spin–orbit splittings at the band edges", "method": {"name": "r²SCAN with spin–orbit coupling", "program": "dft", "known_error": "In our tests on 11 semiconductors with no atom heavier than tellurium, r²SCAN's split-off energies were typically 5% under the measured ones (in Carrier and Wei, arXiv:cond-mat/0403409), while its gaps are usually too narrow, and its spin splittings have had only one test against measurement (Sakano et al., arXiv:1205.3005)."}, "notes": ["The bands, and so the gap, were made self-consistent with spin–orbit coupling, with no atom moved.", "The crystal has an inversion, which with time reversal keeps every level twofold, so no band's spins are split.", "The remaining notes are on the crystal's structure and ground state.", "The gap in r²SCAN is typically 20 to 30% too narrow, by our tests."], "values": {"r²SCAN_gap_without_the_coupling_eV": 3.65, "r²SCAN_gap_with_the_coupling_eV": 3.65, "valence_top_at": "Γ", "conduction_bottom_at": "Γ", "valence_spin_splitting_meV": 0, "valence_spin_splitting_coefficient_α_eV_Å": 0, "conduction_spin_splitting_meV": 0, "conduction_spin_splitting_coefficient_α_eV_Å": 0}, "structure": {"cell": {"a": 3.381, "b": 11.418, "c": 11.669}, "sites": [["Sr", "4c", 0, 0.1123, 0.25], ["Ca", "8f", 0, 0.3701, 0.0433], ["Zn", "4c", 0, 0.8446, 0.25], ["O", "4a", 0, 0, 0], ["O", "4c", 0, 0.4393, 0.25], ["O", "8f", 0, 0.2638, 0.6225]], "relaxed_in": "r²SCAN", "starting_structure": "a calculated one from the Alexandria database"}, "ground_state": {"method": "r²SCAN", "program": "dft", "energy_above_hull_meV_per_atom": 38, "magnetic_order": "none"}, "notes_on_the_results": {"notes": ["Without the coupling, neither edge is a threefold level that lies clear of the other bands, so no split-off energy is given."]}, "run_times": {"this_property": ["r²SCAN+SOC single point with band energies (16 atoms, 48 k-points, with a search for the band edges over many further k-points): 19 s on 16 vCPUs (AMD EPYC)."]}}